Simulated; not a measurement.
{"formula": "AgHg2GaS4", "space_group": "I-42m", "property": "point defect", "of": {"defect": "F on S's site"}, "method": {"name": "HSE06 supercell at one k-point, with the atoms held where r²SCAN left them after a search in PBEsol, and corrected for its size", "program": "VASP 6.6.1, with our DFT code for the band gap and the permittivities, and pydefect 0.10.1 for the correction", "known_error": "Twenty donors' levels were 0.13 eV from measured ones on average, but the eight deeper than 0.1 eV were 0.3 off and the worst 1.2."}, "notes": ["VASP then ran HSE06 on three of the defect's structures and on the perfect cell, with the atoms held. Those are the states that were stable in r²SCAN or might become so, and the hybrid hasn't tested any other charge. The valence-band top is the perfect cell's highest level, moved by r²SCAN's step from its k-point to the true top, and the gap of 1.2 eV is HSE06's by our DFT code. These values leave out spin–orbit coupling, which hardly changes the ground state's gap.", "Only the nearest neighbours are listed, so longer bonds may be left out.", "A shallow level's depth isn't the hybrid's own, since the model takes its mass and permittivity from the study in r²SCAN.", "The remaining notes are on the crystal's structure and ground state.", "r²SCAN puts Cu's and Ag's filled d levels too high, so such a compound's gap is typically 0.6 to 1.1 eV too narrow, and can close."], "caution": "Some of these results are doubtful; see the notes after them.", "values": {"host_band_gap_eV": 1.19, "stable_charges": [1, 0], "transition_levels": [{"charges": "+1/0", "above_valence_band_eV": 1.19, "below_conduction_band_eV": 0.0, "kind": "shallow donor"}]}, "structure": {"cell": {"a": 5.841, "c": 11.124}, "sites": [["Ag", "2a", 0, 0, 0], ["Hg", "4d", 0, 0.5, 0.25], ["Ga", "2b", 0, 0, 0.5], ["S", "8i", 0.2304, 0.2304, 0.3856]], "relaxed_in": "r²SCAN", "starting_structure": "a calculated one, made by putting other elements into a structure from the Materials Project or the Crystallography Open Database and relaxing it with the learned potential PET-OMat"}, "ground_state": {"method": "r²SCAN", "program": "our DFT code", "energy_above_hull_meV_per_atom": 18, "magnetic_order": "none"}, "notes_on_the_results": {"notes": ["Charges from +1 to −1 were calculated, in a supercell of 48 atoms whose images lie 10.8 Å apart. There, at one mean-value k-point, away from Γ, VASP relaxed twelve defect structures with PBEsol, and then, with r²SCAN, the best at each charge that the defect held. A relaxation stops, often at its first step in the second functional, once it is predicted to gain under 4 meV more in the first or 8 meV in the second, and that gain is counted. One that runs out of steps may have up to 50 meV left. The size correction (after Kumagai and Oba) uses a static permittivity of 13.5 to 19.1 by axis, from our DFT code's perturbation theory with r²SCAN. That functional gives this crystal a direct gap of only 0.53 eV, so the permittivity is a rough one, from a coarse k-mesh that avoids the points of high symmetry.", "As the Fermi level rises through the gap, the defect's charge goes from +1 to 0. (+1/0) is shallow: no deeper state of its electron was found, and a hydrogen-like model with a calculated band mass of 0.11 free-electron masses binds it by under 0.01 eV. No negative state was found to be stable in the gap (though the crossing (+1/−1) lies only 0.24 eV inside the conduction band).", "Counting from the valence-band top, the study from r²SCAN's energies, in the same gap, has (+1/−1) at 1.18 eV.", "At a charge of +1, it has 1 Ga at 1.81 Å, where S had 1 Ga at 2.29 Å, 1 Ag at 2.56 Å and 2 Hg at 2.56 Å (of which 1 Ag is now 3.48 Å away and 2 Hg are now 3.16 to 3.25 Å away), and lies 0.5 Å off the site."]}, "run_times": {"this_property": ["Our DFT code, HSE06 single point with band energies (8 atoms, 75 k-points, bands at 1 k-point): 32 s on 16 vCPUs (AMD EPYC).", "Our DFT code, r²SCAN single point with band energies (8 atoms, 5×5×5 k-mesh, bands at 4 k-points): 8 s on 4 vCPUs (AMD EPYC).", "Our DFT code, r²SCAN DFPT permittivity and Born charges with their ground state (8 atoms, 75 k-points): 8.0 min on 4 vCPUs (AMD EPYC).", "Our DFT code, r²SCAN DFPT Γ-point phonons with their ground state (8 atoms, 75 k-points): 7.8 min on 16 vCPUs (AMD EPYC).", "pydefect, finite-size charge corrections, 13 runs: 2 s each on 4 vCPUs, summing to 26 s.", "Its runs, timed or not, include those on the perfect crystal, and the semilocal search for the defect's structures."]}}